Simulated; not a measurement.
{"formula": "Zr3NiSb7", "space_group": "Pnma", "property": "Mössbauer parameters", "of": {"nucleus": "121Sb"}, "method": {"name": "r²SCAN", "program": "dft", "known_error": "In our tests its isomer shifts missed 16 measured ones by 0.5 mm/s on average, and its quadrupole couplings missed 83 measured ones of various elements, three of them Sb's, by 10% in the median."}, "notes": ["The parameters are for atoms at rest. Velocities are for the γ ray of 37.13 keV. The coupling is eQVzz, for the ground level's tabulated quadrupole moment Q of −543 mb (Stone, IAEA, INDC(NDS)-0833, 2021). A site's number counts its element's sites in the structure's order.", "The isomer shift is against InSb, from the density at the nucleus by a straight line that is fitted to the measured shifts of 16 sites. In our tests that line put InSb itself at +0.47 mm/s, and not at zero. How well it ranks similar crystals hasn't been tested.", "Spin–orbit coupling is left out, which can move the gradients at and beside Sb. In our tests it moved some heavy elements' by next to nothing, and Bi's in Bi₂Se₃ by over half.", "Where the asymmetry is near 1, the signs and Vzz's axis say little."], "caution": "Some of these results are doubtful; see the notes after them.", "structure": {"cell": {"a": 17.617, "b": 3.953, "c": 14.439}, "sites": [["Zr", "4c", 0.1077, 0.25, 0.0896], ["Zr", "4c", 0.1294, 0.25, 0.5291], ["Zr", "4c", 0.1533, 0.25, 0.8089], ["Ni", "4c", 0.0619, 0.25, 0.3112], ["Sb", "4c", 0.209, 0.25, 0.3136], ["Sb", "4c", 0.2528, 0.25, 0.9779], ["Sb", "4c", 0.272, 0.25, 0.6449], ["Sb", "4c", 0.4098, 0.25, 0.175], ["Sb", "4c", 0.4294, 0.25, 0.439], ["Sb", "4c", 0.4626, 0.25, 0.9229], ["Sb", "4c", 0.4782, 0.25, 0.7028]], "relaxed_in": "r²SCAN", "starting_structure": "a measured one from the Crystallography Open Database"}, "values": {"sites": {"Sb1": {"isomer_shift_mm_per_s": -1.43, "quadrupole_coupling_mm_per_s": 13.65, "Vzz_1e21_V_per_m2": -31.1, "asymmetry": 0.78, "Vzz_axis": "towards a neighbouring Ni"}, "Sb2": {"isomer_shift_mm_per_s": -0.19, "quadrupole_coupling_mm_per_s": 12.02, "Vzz_1e21_V_per_m2": -27.4, "asymmetry": 0.39, "Vzz_axis": "at 42° to its shortest bond (to Zr)"}, "Sb3": {"isomer_shift_mm_per_s": -0.42, "quadrupole_coupling_mm_per_s": 11.12, "Vzz_1e21_V_per_m2": -25.4, "asymmetry": 0.84, "Vzz_axis": "at 43° to its shortest bond (to Zr)"}, "Sb4": {"isomer_shift_mm_per_s": 0.34, "quadrupole_coupling_mm_per_s": -11.75, "Vzz_1e21_V_per_m2": 26.8, "asymmetry": 0.17, "Vzz_axis": "towards a neighbouring Ni"}, "Sb5": {"isomer_shift_mm_per_s": 0.37, "quadrupole_coupling_mm_per_s": -2.26, "Vzz_1e21_V_per_m2": 5.15, "asymmetry": 0.57, "Vzz_axis": "towards a neighbouring Zr"}, "Sb6": {"isomer_shift_mm_per_s": 0.35, "quadrupole_coupling_mm_per_s": 5.66, "Vzz_1e21_V_per_m2": 12.9, "asymmetry": 0.99}, "Sb7": {"isomer_shift_mm_per_s": 0.03, "quadrupole_coupling_mm_per_s": -7.76, "Vzz_1e21_V_per_m2": 17.7, "asymmetry": 0.82, "Vzz_axis": "at 49° to its shortest bond (to Ni)"}}, "mean_isomer_shift_mm_per_s": -0.14}, "ground_state": {"method": "r²SCAN", "program": "dft", "energy_above_hull_meV_per_atom": 14, "magnetic_order": "none"}, "notes_on_the_results": {"notes": ["At Sb6 the asymmetry is so near 1 that the quadrupole coupling and Vzz have no sign.", "By Löwdin's projections, Sb1's valence shell holds 1.73 s and 3.37 p electrons, of which the p orbital along the axis of Vzz holds 1.34 electrons, and the two across it 1.02 each on average; Sb2's valence shell holds 1.62 s and 3.44 p electrons, of which the p orbital along the axis of Vzz holds 1.32 electrons, and the two across it 1.06 each on average; Sb4's valence shell holds 1.62 s and 3.47 p electrons, of which the p orbital along the axis of Vzz holds 1.04 electrons, and the two across it 1.21 each on average. These counts move charge from anions to cations, so they compare only between sites with like neighbours, and to about 0.03 electron. In our tests such counts followed large changes of a gradient, but not always those of about 10%. In a few test crystals an s electron was worth about −19 mm/s of shift, and a p electron +1."]}, "run_times": {"this_property": ["r²SCAN single point with electric field gradients, 2 runs (44 atoms): 56 s (72 k-points) and 1.7 min (108 k-points) on 16 vCPUs (AMD EPYC).", "r²SCAN single point (44 atoms, 108 k-points): 2.6 min on 16 vCPUs (AMD EPYC).", "Together these used 83 vCPU-minutes."]}}